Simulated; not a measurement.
{"formula": "CaLaY2", "space_group": "P4mm", "property": "magnetic moments under pressure", "method": {"name": "r²SCAN, from cells of slightly less and more volume with the shape and atoms relaxed, at 0 K", "program": "dft", "known_error": "In our tests of r²SCAN on three strongly magnetic metals, the net moment's fall with pressure was within 12% of the measured one in two of them, but three times too small in YFe₂, and in 29 crystals whose d ln m/d ln V was 1 or more, another meta-GGA found no magnetic order in half, and typically differed by a factor of two in the rest."}, "notes": ["The remaining notes are on the crystal's structure and ground state.", "r²SCAN can give a metal moments that are too large, or that the real one lacks, and can choose the wrong order."], "caution": "The crystal's structure or ground state is in some doubt; see the notes after the results.", "structure": {"cell": {"a": 3.751, "c": 10.506}, "sites": [["Ca", "1a", 0, 0, 0], ["La", "1b", 0.5, 0.5, 0.2726], ["Y", "1a", 0, 0, 0.5105], ["Y", "1b", 0.5, 0.5, 0.7328]], "relaxed_in": "r²SCAN", "starting_structure": "a calculated one from the Alexandria database"}, "values": {"log_moment_slope_with_log_volume": 0.09, "hydrostatic_bulk_modulus_GPa": 28.6}, "ground_state": {"method": "r²SCAN", "program": "dft", "energy_above_hull_meV_per_atom": 58, "magnetic_order": "antiferromagnetic"}, "notes_on_the_results": {"notes": ["With 2% less and more volume (steps of 0.02 in ln V), and the shape and atoms relaxed, in the same magnetic order, the pressure changes by +0.59 and −0.55 GPa, which is a bulk modulus of 28.6 GPa. Each 1% of volume changes a by 0.33% and c by 0.35%.", "The integral of the spin density's size, which is 0.65 μB per atom, changes by −0.19% when squeezed and by +0.16% when stretched, so d ln m/d ln V is 0.09.", "The remaining notes are on the crystal's structure and ground state.", "Against the structure on which the magnetic orders were first compared, the lowest one's relaxation strains the crystal by up to 2.4% and shifts atoms by up to 0.07 Å."]}, "run_times": {"this_property": ["r²SCAN relaxation in a fixed cell, 7 runs (8 atoms, 507 k-points, spin-polarised): from 16 s (1 step) to 1.8 min (3 steps) on 16 vCPUs, summing to 7.3 min."]}}